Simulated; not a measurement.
{"formula": "Sc4Rh2CuZn", "space_group": "R-3m", "property": "plasma frequency and Fermi velocity", "method": {"name": "r²SCAN", "program": "The DFT code and BoltzTraP2 26.3.1", "known_error": "In our tests on 28 metals, its plasma frequencies missed the measured ones by 13% in the median and were mostly too high, most of all in the magnets Fe and FeSn, at 1.7 and 2.6 times the measured."}, "notes": ["BoltzTraP2 interpolated the bands from 2891 irreducible k-points. The sums over the Fermi surface are at 300 K, without spin–orbit coupling. The plasma frequency is Drude's, unscreened. All electrons are taken to have one mean free path λ, which isn't calculated. Correlations that make electrons heavier are left out."], "structure": {"cell": {"a": 4.594, "c": 22.499}, "sites": [["Sc", "6c", 0, 0, 0.1232], ["Sc", "6c", 0, 0, 0.3733], ["Rh", "6c", 0, 0, 0.2496], ["Cu", "3a", 0, 0, 0], ["Zn", "3b", 0, 0, 0.5]], "relaxed_in": "r²SCAN", "starting_structure": "a calculated one from the Alexandria database"}, "values": {"plasma_frequency_eV": 5.16, "rms_fermi_velocity_1e5_m_per_s": 5.31, "resistivity_times_mean_free_path_1e-16_ohm_m2": 10.3, "lowest_plasma_frequency_eV": 5.06, "highest_plasma_frequency_eV": 5.21, "resistivity_times_mean_free_path_along_best_axis_1e-16_ohm_m2": 10.1, "resistivity_times_mean_free_path_along_worst_axis_1e-16_ohm_m2": 10.7}, "ground_state": {"method": "r²SCAN", "program": "dft", "energy_above_hull_meV_per_atom": 29, "magnetic_order": "none"}, "notes_on_the_results": {"notes": ["The plasma frequency is 5.21 eV in the ab plane and 5.06 along c, with a root mean square of 5.16. On their own k-mesh, these sums have 0.62 states per eV and atom at the Fermi level.", "The resistivity times λ is 10.1 × 10⁻¹⁶ Ω m² in the ab plane and 10.7 along c, with a harmonic mean of 10.3."]}, "run_times": {"this_property": ["r²SCAN single point with band energies, 2 runs (8 atoms, 392 k-points): 18 s (bands at 58 k-points) and 25 s (bands at 144 k-points) on 4 vCPUs (AMD EPYC).", "r²SCAN single point with band energies, 8 runs (8 atoms, 392 k-points): from 11 s (bands at 396 k-points) to 24 s (bands at 1,445 k-points) on 16 vCPUs (AMD EPYC), summing to 2.2 min.", "BoltzTraP2, band interpolation and Boltzmann transport, 5 runs (8 atoms, 5 bands): from 7 s (58 irreducible k-points) to 70 s (2,891 irreducible k-points) on 4 vCPUs (AMD EPYC), summing to 1.7 min.", "Together these used 45 vCPU-minutes."]}}